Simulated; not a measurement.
{"formula": "NiRhPt14", "space_group": "Amm2", "property": "a calculation that gave no result", "of": {"calculation": "magnetocrystalline anisotropy", "settings": {"functional": "r2SCAN", "self-consistent": false}}, "method": {"name": "magnetocrystalline anisotropy, for the crystal as relaxed in r²SCAN", "program": "dft"}, "notes": ["The remaining notes are on the crystal's structure and ground state.", "The magnetic orders were compared without spin–orbit coupling, which is strong on Rh, and can change which is lowest.", "r²SCAN can give a metal moments that are too large, or that the real one lacks, and can choose the wrong order."], "structure": {"cell": {"a": 9.168, "b": 5.504, "c": 9.554}, "sites": [["Ni", "2a", 0, 0, 0], ["Rh", "2a", 0, 0, 0.4976], ["Pt", "2b", 0.5, 0, 0.1627], ["Pt", "2b", 0.5, 0, 0.6628], ["Pt", "4c", 0.2451, 0, 0.8324], ["Pt", "4c", 0.247, 0, 0.3318], ["Pt", "4d", 0, 0.249, 0.2483], ["Pt", "4e", 0.5, 0.2495, 0.9131], ["Pt", "8f", 0.2428, 0.2491, 0.0801]], "relaxed_in": "r²SCAN", "starting_structure": "a calculated one from the Alexandria database"}, "ground_state": {"method": "r²SCAN", "program": "dft", "energy_above_hull_meV_per_atom": 40, "magnetic_order": "ferromagnetic"}, "notes_on_the_results": {"notes": ["The anisotropy is not settled, since the finest k-mesh gives K = 0.30 MJ/m³, but only to within about 0.43. Spin–orbit coupling is added to the collinear state by second variation. In r²SCAN the spin moments within atomic spheres are Ni 1.20, Rh 1.02, Pt1 0.23, Pt2 0.31, Pt3 0.31, Pt4 0.35, Pt5 0.36, Pt6 0.28, Pt7 0.34 μB. The net spin moment gives μ₀M = 0.31 T. The magnetic atoms are taken to be those of Ni and Rh. The finest k-mesh has 5,292 points, with 137 empty bands and a smearing of 0.1 eV."]}, "run_times": {"this_calculation": ["r²SCAN single point with force-theorem magnetic anisotropy, 3 runs (16 atoms, 196 k-points, spin-polarised): from 6.0 min (1,568-point k-mesh for the non-self-consistent bands) to 95 min (5,292-point k-mesh for the non-self-consistent bands) on 16 vCPUs, summing to 1.8 h.", "pymatgen, Ewald sums of magnetic dipoles: 1 s on 4 vCPUs (AMD EPYC).", "Together these used 29 vCPU-hours."]}}